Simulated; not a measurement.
{"material": "amorphous SiO₂/largely crystalline HfO₂ with an oxide layer of 75% Ac and 25% Lu", "family": "dipole layers between amorphous silica and largely crystalline hafnia", "design": {"dopant": "Ac", "codopant": "Lu", "share": 25}, "added_cations_1e14_per_cm2": {"Ac": 5.44, "Lu": 1.81}, "method": "Learned potentials made this structure. NEP89 quenched the two films, and PET-MAD relaxed them, and then, with every mass set to 25 u, melted the middle of the stack at 5000 K, held it at 3200 K for 4.5 ps, cooled it to 1400 K in 9 ps and then to 100 K, and relaxed it. r²SCAN at 500 eV (PAW, Γ point, dipole correction) then relaxed it for up to 12 steps, towards 0.12 eV/Å. Atoms tagged 0 stayed where the potentials put them, and those tagged 2 moved as one body. The undoped stacks' and crystalline oxides' values were calculated beforehand in the DFT code, with the same PAW files. A threshold shift is the vacuum step of a blank, which is the same stack with a layer of HfO₂, less this stack's.", "check_against_measurements": "This method missed its check: for six elements, differences between mean shifts were 0.32 V off, where 0.25 was allowed and predicting no change gives 0.44. That supports a large change's direction, and not its size. The other quantities are unchecked. No measured shift was compared for Ac. No measured shift was compared for Lu.", "limits": "There is no silicon channel, gate metal or fixed charge, and the layer was put at the interface by hand. The potentials have no explicit long-range electrostatics. PET-MAD's energies favour large dipoles more than r²SCAN's do, so it probably exaggerates differences between layers. The slab's free faces can set its gap. The melt's height is fixed by an assumed volume for each oxide, which the added thickness mostly repeats.", "note": "This is one small glass. Its step scatters from glass to glass by 0.6 to 1.2 V, depending on the layer, so only the mean of many is a prediction. A state's shares are as the DFT code divides it among the atoms, and another division would give other shares.", "zero_of_the_shifts": "The blank only adds HfO₂ to HfO₂, which should shift nothing, yet its vacuum step lies 0.26 ± 0.05 V from that of the stack with no layer, for an unknown cause. So the zero of these shifts is unsure by about that much, and those from the blank were mostly more negative than the measured ones.", "threshold_shift_of_all_cells_V": {"mean": -0.499, "standard_error": 0.071, "cells": 128, "mean_from_the_stack_with_no_layer": -0.234}, "r2SCAN": {"vacuum_step_hafnia_less_silica_eV": -1.158, "slab_gap_eV": 4.413, "highest_filled_state_shares": {"O": 0.95, "Si": 0.0, "Hf": 0.05, "Lu": 0.0, "Ac": 0.0}, "lowest_empty_state_shares": {"O": 0.4, "Si": 0.0, "Hf": 0.6, "Lu": 0.0, "Ac": 0.0}, "threshold_shift_V": -0.738, "largest_force_left_eV_per_angstrom": 0.467, "dopants": {"Ac": {"effective_coordination_number": 6.17, "oxygen_bond_angstrom": 2.572, "share_of_its_oxygens_on_Si": 0.47, "share_of_its_oxygens_on_Hf": 0.6}, "Lu": {"effective_coordination_number": 5.47, "oxygen_bond_angstrom": 2.221, "share_of_its_oxygens_on_Si": 0.64, "share_of_its_oxygens_on_Hf": 0.36}}, "Si_O_Si_bridges": 41, "oxygens_on_one_Si": 14, "O_O_bonds": 0}, "structure_from_the_learned_potentials": {"cell_angstrom": [10.5, 10.5, 30.0], "elements": "O O O O Si Si O Si Si Si Si O O Si O O O O Si O O O Si O O O Si Si O Si Si Si Si O O O O Si O O O Si O Si O O O O Si O O O O O O Si Si O Si O O O O O Si O O O O Si O O Hf O O O O O O O O O O O O O O Hf O Hf O Hf O O Hf O O O O O Hf Hf O Hf O O O O O Hf O Hf Hf Hf O Hf O Hf O Hf O O O O O O Hf Hf Hf O Hf O O O Hf Hf Hf O O O O Hf Hf O O O Lu Ac Ac O O Ac O Ac O Ac O O O Lu O O Ac O", "tags": "11100110101111110100100100100100010101110111101110000011010011101010010111211112112221122211221212112121222222211222121212121112221211212112111211111111111111111111", "positions_angstrom": [[2.492, 4.468, 13.199], [9.524, 2.824, 17.244], [1.177, 5.638, 11.207], [1.158, 9.436, 7.437], [10.282, 9.322, 8.243], [9.105, 5.432, 14.227], [6.223, 9.184, 12.246], [3.871, 9.848, 6.751], [1.417, 5.56, 12.798], [7.702, 5.45, 6.702], [3.67, 0.297, 9.596], [5.969, 6.84, 13.286], [9.218, 9.495, 12.259], [8.557, 4.032, 17.734], [4.512, 7.248, 11.14], [1.495, 3.095, 10.768], [6.388, 6.367, 6.503], [0.453, 0.824, 11.907], [8.786, 3.986, 9.096], [4.925, 8.612, 6.581], [10.254, 4.516, 9.394], [4.45, 1.598, 9.072], [5.206, 7.167, 7.264], [9.667, 9.186, 16.5], [5.641, 7.363, 8.829], [8.546, 9.056, 5.663], [5.131, 7.967, 12.452], [4.771, 2.083, 7.559], [7.656, 3.997, 5.968], [1.223, 4.53, 10.032], [1.164, 9.407, 5.825], [3.706, 4.853, 8.159], [9.131, 0.048, 6.066], [4.716, 5.0, 9.436], [3.899, 6.18, 7.224], [8.028, 3.416, 10.401], [9.299, 10.493, 7.696], [6.68, 5.524, 12.554], [5.95, 4.206, 13.163], [9.101, 6.863, 15.016], [9.624, 7.906, 7.782], [9.903, 10.317, 11.081], [1.784, 7.068, 13.23], [8.018, 1.948, 11.088], [4.438, 10.266, 10.926], [0.422, 7.996, 5.417], [2.246, 0.734, 10.164], [6.593, 5.809, 10.961], [5.371, 6.346, 10.055], [3.931, 3.467, 7.327], [6.352, 2.299, 7.427], [4.395, 0.877, 6.516], [0.125, 0.099, 5.359], [2.744, 9.601, 5.566], [3.981, 8.545, 13.438], [1.81, 1.633, 11.426], [9.46, 7.758, 6.147], [3.605, 6.464, 15.072], [7.792, 2.586, 6.773], [8.871, 6.288, 5.927], [0.107, 5.057, 13.662], [9.017, 0.947, 10.328], [8.237, 5.675, 12.874], [8.246, 1.367, 5.784], [5.709, 0.231, 11.823], [8.867, 2.793, 7.985], [2.57, 1.684, 12.834], [2.251, 5.004, 8.858], [7.91, 5.144, 8.308], [2.829, 7.674, 14.295], [3.472, 9.816, 8.339], [10.488, 9.42, 9.853], [0.846, 0.327, 20.648], [9.036, 4.518, 19.224], [1.542, 9.518, 24.638], [5.725, 5.686, 20.143], [4.657, 1.251, 18.438], [8.035, 6.117, 21.077], [8.153, 9.068, 21.032], [6.785, 6.019, 24.64], [0.59, 8.876, 20.47], [8.371, 5.438, 17.002], [1.857, 7.767, 22.821], [9.6, 9.522, 24.588], [9.596, 6.027, 24.595], [0.233, 6.02, 20.89], [2.124, 8.83, 15.127], [5.637, 0.77, 24.209], [4.387, 4.277, 22.628], [8.229, 6.023, 23.119], [5.36, 8.087, 18.856], [5.795, 9.887, 17.987], [4.387, 0.77, 22.623], [7.113, 4.272, 22.825], [5.281, 2.893, 17.198], [7.112, 0.771, 22.824], [6.933, 8.255, 16.546], [4.343, 6.03, 24.586], [7.926, 7.614, 19.024], [1.211, 4.464, 19.004], [5.641, 4.271, 24.212], [4.614, 1.076, 20.494], [7.111, 7.771, 22.827], [4.167, 4.343, 20.442], [1.86, 0.77, 22.821], [9.639, 0.771, 22.634], [9.599, 2.521, 24.59], [6.786, 9.521, 24.641], [1.858, 4.274, 22.815], [2.975, 9.519, 23.105], [4.344, 9.522, 24.578], [9.34, 0.672, 17.059], [8.713, 7.417, 17.158], [0.394, 0.769, 24.216], [9.638, 4.274, 22.636], [5.637, 7.77, 24.213], [7.05, 3.523, 18.226], [0.395, 4.27, 24.216], [0.349, 0.439, 18.61], [0.392, 7.768, 24.219], [5.801, 9.998, 20.19], [1.541, 6.016, 24.639], [7.601, 0.283, 17.798], [1.542, 2.523, 24.632], [5.665, 4.445, 15.982], [3.217, 2.612, 20.975], [7.229, 4.24, 20.307], [2.978, 6.021, 23.107], [8.227, 9.521, 23.117], [4.344, 2.522, 24.577], [10.298, 3.988, 20.697], [6.786, 2.521, 24.636], [8.504, 2.871, 21.052], [5.575, 0.948, 13.258], [8.229, 2.521, 23.115], [9.532, 7.635, 20.439], [2.976, 2.522, 23.103], [5.729, 2.898, 20.551], [8.718, 0.967, 15.097], [9.64, 7.768, 22.635], [0.704, 2.301, 20.406], [1.627, 6.287, 19.426], [6.509, 7.897, 20.482], [4.386, 7.77, 22.625], [3.466, 2.849, 15.933], [2.767, 7.055, 17.997], [7.065, 2.527, 14.306], [8.167, 9.135, 14.28], [0.065, 2.274, 14.107], [10.472, 7.278, 18.444], [5.876, 1.571, 15.838], [3.691, 0.542, 14.819], [8.384, 2.113, 12.647], [1.668, 9.071, 17.433], [4.197, 9.653, 16.804], [1.852, 2.477, 17.967], [1.008, 1.144, 16.024], [6.593, 1.189, 10.903], [2.991, 5.919, 20.898], [4.112, 4.408, 14.471], [4.02, 4.083, 18.431], [2.776, 0.029, 20.364], [4.989, 6.498, 17.202], [8.659, 3.972, 14.792]]}, "structure_after_r2SCAN": {"cell_angstrom": [10.5, 10.5, 30.0], "elements": "O O O O Si Si O Si Si Si Si O O Si O O O O Si O O O Si O O O Si Si O Si Si Si Si O O O O Si O O O Si O Si O O O O Si O O O O O O Si Si O Si O O O O O Si O O O O Si O O Hf O O O O O O O O O O O O O O Hf O Hf O Hf O O Hf O O O O O Hf Hf O Hf O O O O O Hf O Hf Hf Hf O Hf O Hf O Hf O O O O O O Hf Hf Hf O Hf O O O Hf Hf Hf O O O O Hf Hf O O O Lu Ac Ac O O Ac O Ac O Ac O O O Lu O O Ac O", "tags": "11100110101111110100100100100100010101110111101110000011010011101010010111211112112221122211221212112121222222211222121212121112221211212112111211111111111111111111", "positions_angstrom": [[2.123, 4.646, 13.422], [9.242, 3.042, 17.374], [1.271, 5.744, 11.143], [1.158, 9.436, 7.437], [10.282, 9.322, 8.243], [8.959, 5.626, 14.302], [6.08, 9.019, 12.304], [3.871, 9.848, 6.751], [1.165, 5.744, 12.761], [7.702, 5.45, 6.702], [3.681, 0.295, 9.608], [5.239, 6.679, 13.296], [9.09, 9.576, 12.111], [8.311, 4.285, 17.809], [4.31, 7.31, 10.997], [1.47, 3.139, 10.775], [6.388, 6.367, 6.503], [0.486, 0.826, 11.926], [8.786, 3.986, 9.096], [4.925, 8.612, 6.581], [10.23, 4.543, 9.442], [4.45, 1.598, 9.072], [5.206, 7.167, 7.264], [9.545, 9.429, 16.558], [5.641, 7.363, 8.829], [8.546, 9.056, 5.663], [4.788, 7.984, 12.394], [4.771, 2.083, 7.559], [7.656, 3.997, 5.968], [1.222, 4.57, 10.039], [1.164, 9.407, 5.825], [3.706, 4.853, 8.159], [9.131, 0.048, 6.066], [4.728, 5.004, 9.425], [3.899, 6.18, 7.224], [7.923, 3.421, 10.339], [9.299, 10.493, 7.696], [6.385, 5.623, 12.709], [5.846, 4.205, 13.261], [9.414, 6.951, 15.15], [9.624, 7.906, 7.782], [9.913, 10.395, 11.038], [1.381, 7.285, 13.22], [8.033, 1.967, 11.068], [4.47, 10.266, 10.923], [0.422, 7.996, 5.417], [2.27, 0.775, 10.175], [6.458, 5.891, 11.103], [5.304, 6.38, 10.069], [3.931, 3.467, 7.327], [6.352, 2.299, 7.427], [4.395, 0.877, 6.516], [0.125, 0.099, 5.359], [2.744, 9.601, 5.566], [3.628, 8.712, 13.248], [1.811, 1.676, 11.428], [9.46, 7.758, 6.147], [3.178, 6.799, 15.065], [7.792, 2.586, 6.773], [8.871, 6.288, 5.927], [-0.313, 5.216, 13.242], [9.139, 1.107, 10.275], [7.755, 6.225, 13.323], [8.246, 1.367, 5.784], [5.751, 0.124, 11.869], [8.867, 2.793, 7.985], [2.571, 1.832, 12.824], [2.251, 5.004, 8.858], [7.91, 5.144, 8.308], [2.46, 7.979, 14.212], [3.472, 9.816, 8.339], [10.511, 9.466, 9.835], [0.562, 0.741, 20.672], [8.772, 4.863, 19.28], [1.274, 9.902, 24.729], [5.509, 6.095, 20.299], [4.394, 1.712, 18.507], [7.844, 6.483, 21.166], [7.903, 9.404, 21.081], [6.517, 6.403, 24.731], [0.348, 9.306, 20.727], [8.244, 5.636, 16.982], [1.589, 8.151, 22.912], [9.332, 9.906, 24.679], [9.328, 6.41, 24.686], [0.06, 6.406, 20.97], [1.905, 9.225, 15.04], [5.369, 1.154, 24.3], [4.119, 4.661, 22.719], [7.961, 6.407, 23.21], [5.403, 8.56, 18.81], [5.538, 10.49, 18.19], [4.119, 1.154, 22.714], [6.845, 4.656, 22.916], [4.983, 3.412, 17.195], [6.844, 1.155, 22.915], [7.028, 8.195, 16.202], [4.075, 6.414, 24.677], [7.831, 7.852, 19.05], [0.917, 4.846, 19.028], [5.373, 4.655, 24.303], [4.309, 1.527, 20.585], [6.843, 8.155, 22.918], [3.934, 4.756, 20.523], [1.592, 1.154, 22.912], [9.371, 1.155, 22.725], [9.331, 2.905, 24.68], [6.518, 9.905, 24.732], [1.59, 4.657, 22.906], [2.707, 9.903, 23.196], [4.076, 9.906, 24.669], [9.158, 0.936, 17.047], [8.645, 7.603, 17.2], [0.126, 1.153, 24.306], [9.37, 4.657, 22.726], [5.369, 8.154, 24.304], [6.779, 3.865, 18.295], [0.127, 4.654, 24.307], [0.064, 0.747, 18.682], [0.124, 8.152, 24.31], [5.473, 10.45, 20.315], [1.273, 6.4, 24.73], [7.394, 0.5, 17.786], [1.274, 2.907, 24.723], [5.314, 5.009, 16.09], [2.942, 3.048, 21.093], [6.978, 4.606, 20.362], [2.71, 6.405, 23.198], [7.959, 9.905, 23.208], [4.076, 2.906, 24.668], [10.046, 4.409, 20.764], [6.518, 2.905, 24.727], [8.24, 3.275, 21.15], [5.665, 0.865, 13.305], [7.961, 2.905, 23.206], [9.369, 8.004, 20.524], [2.708, 2.906, 23.194], [5.471, 3.293, 20.658], [8.603, 1.147, 15.082], [9.372, 8.152, 22.726], [0.428, 2.723, 20.489], [1.458, 6.638, 19.452], [6.363, 8.184, 20.476], [4.118, 8.153, 22.716], [3.263, 3.209, 15.951], [2.636, 7.51, 18.136], [7.038, 2.536, 14.299], [8.278, 9.122, 14.256], [0.038, 2.541, 14.056], [10.386, 7.701, 18.582], [5.691, 2.043, 15.89], [3.651, 0.839, 14.853], [8.401, 2.237, 12.603], [1.454, 9.462, 17.427], [4.2, 9.892, 16.781], [1.625, 2.829, 18.062], [0.786, 1.438, 16.112], [6.709, 1.018, 10.942], [2.745, 6.294, 21.004], [3.931, 4.793, 14.479], [3.73, 4.428, 18.554], [2.485, 0.542, 20.288], [4.807, 7.224, 16.969], [8.557, 4.123, 14.77]]}, "run_times": ["melt and quench of 2 cells with the learned potential PET-MAD, 64 runs (164 atoms): 3,224 to 7,169 s each on 4 vCPUs (AMD EPYC, Intel Xeon).", "r²SCAN relaxation, 128 runs (164 atoms): 343 to 2,541 s each on 16 vCPUs (AMD EPYC, Intel Xeon).", "HSE06 single point, 4 runs (164 atoms): 760 to 2,092 s each on 16 vCPUs (AMD EPYC, Intel Xeon)."]}